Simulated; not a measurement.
{"formula": "SnV3O9", "space_group": "Cc", "property": "dielectric response", "method": {"name": "r²SCAN+U (U = 1 eV on V) finite displacements for the vibrations and the Born charges, by forces and Berry phases, and HSE06 perturbation theory for the electronic permittivity, at 0 K, in its magnetic order", "program": "dft", "known_error": "In our tests of this method on magnetic insulators in which HSE06 gave a value, most of them with a U, the electronic permittivity was typically 5% from the measured one (12 crystals, whose mean errors reached 10%), and the static one typically 7% (15, many measured at room temperature, whose mean errors reached 21%)."}, "notes": ["Perturbation theory here doesn't take r²SCAN with spin, so the electronic permittivity is HSE06's, on the same structure.", "The indices and the reflectance, at normal incidence, hold well below the gap and above the vibrations, and the polarisability is by Clausius and Mossotti's relation. A single permittivity is a mean over directions, and the single index and the reflectance follow from the mean electronic permittivity. The principal indices are listed lowest first, and the birefringence is their spread.", "Tensors have x along a and y in the plane of a and b, and a Born tensor is that of the atom at its site's listed position, with a row for each direction of the field. An element's sites are numbered in the structure's order.", "The listed frequencies are harmonic, at Γ and transverse, with each degenerate set given once. Stability away from Γ wasn't calculated.", "The static permittivity is for a cell that keeps its shape, so it leaves out any part from a piezoelectric strain.", "The values leave out spin–orbit coupling.", "The remaining notes are on the crystal's structure and ground state.", "r²SCAN+U can choose the wrong magnetic order, or give one to a crystal that really has none.", "A U can give moments to a compound with one d electron that really has none, as it does the metal SrVO₃, and VO₂, whose ions really pair."], "caution": "Some of these results are doubtful; see the notes after them.", "structure": {"cell": {"a": 14.309, "b": 7.105, "c": 10.277, "beta": 126.4}, "sites": [["Sn", "4a", 0, 0.2454, 0], ["V", "4a", 0.127, 0.4051, 0.8166], ["V", "4a", 0.2528, 0.0352, 0.7539], ["V", "4a", 0.3676, 0.3997, 0.6778], ["O", "4a", 0.0189, 0.3616, 0.8359], ["O", "4a", 0.0951, 0.4582, 0.1597], ["O", "4a", 0.1479, 0.0941, 0.0941], ["O", "4a", 0.1921, 0.1821, 0.8156], ["O", "4a", 0.25, 0.4954, 0.504], ["O", "4a", 0.3235, 0.1726, 0.6962], ["O", "4a", 0.35, 0.1086, 0.4078], ["O", "4a", 0.4051, 0.4693, 0.3385], ["O", "4a", 0.4786, 0.3739, 0.6631]], "relaxed_in": "r²SCAN+U (U = 1 eV on V)", "starting_structure": "a calculated one from the Alexandria database"}, "values": {"static_permittivity": 9.39, "electronic_permittivity": 3.91, "ionic_permittivity": 5.48, "refractive_index": 1.98, "principal_refractive_indices": [1.931, 1.985, 2.013], "birefringence": 0.082, "reflectance_below_the_gap": 0.108, "electronic_polarisability_Å3_per_formula_unit": 24.7, "static_permittivity_tensor": [[8.45, 0, -0.55], [0, 10.5, 0], [-0.55, 0, 9.22]], "electronic_permittivity_tensor": [[3.73, 0, 0.02], [0, 3.94, 0], [0.02, 0, 4.05]], "born_charges_e": [{"site": "Sn", "mean": 5.96, "tensor": [[6.0, 0.64, -1.29], [-1.42, 6.19, -1.66], [2.26, 1.64, 5.69]]}, {"site": "V1", "mean": 2.95, "tensor": [[4.16, -0.2, -0.12], [0.38, 2.63, -1.95], [-1.76, -0.95, 2.05]]}, {"site": "V2", "mean": 4.9, "tensor": [[4.32, -0.17, 0.57], [0.72, 5.85, -0.04], [-1.51, -0.21, 4.52]]}, {"site": "V3", "mean": 3.69, "tensor": [[4.04, 0.97, -0.03], [-0.04, 3.95, 1.18], [-1.82, -0.64, 3.08]]}, {"site": "O1", "mean": -2.09, "tensor": [[-4.08, -0.82, 0.89], [-1.09, -1.36, 0.61], [-0.3, -0.19, -0.83]]}, {"site": "O2", "mean": -2.22, "tensor": [[-0.98, -0.06, 0.22], [0.27, -2.12, -1.12], [0.68, -2.36, -3.56]]}, {"site": "O3", "mean": -2.36, "tensor": [[-1.53, 0.54, -0.69], [1.56, -2.96, 2.69], [-1.2, 1.25, -2.58]]}, {"site": "O4", "mean": -1.69, "tensor": [[-2.13, 1.54, 0.41], [1.53, -2.16, -0.25], [1.57, -1.45, -0.79]]}, {"site": "O5", "mean": -0.34, "tensor": [[-0.74, 0.07, -0.46], [-0.52, -0.29, -1.11], [0.44, 0.06, 0.02]]}, {"site": "O6", "mean": -2.33, "tensor": [[-2.5, -2.32, 0.65], [-2.48, -3.49, 0.48], [2.36, 2.7, -1.0]]}, {"site": "O7", "mean": -2.38, "tensor": [[-1.77, -1.02, -1.14], [-1.3, -3.1, -2.65], [-1.07, -1.18, -2.28]]}, {"site": "O8", "mean": -2.1, "tensor": [[-0.89, 0.2, 0.07], [-0.11, -1.74, 0.83], [0.7, 2.43, -3.67]]}, {"site": "O9", "mean": -1.99, "tensor": [[-3.9, 0.63, 0.9], [1.37, -1.42, -0.62], [-0.36, 0.35, -0.65]]}], "infrared_active_frequencies_cm-1": [50, 70, 83, 84, 88, 100, 114, 114, 134, 136, 140, 144, 147, 154, 162, 166, 174, 178, 191, 208, 213, 216, 224, 232, 235, 245, 247, 260, 260, 283, 283, 291, 296, 297, 313, 315, 318, 327, 331, 331, 337, 358, 374, 378, 381, 387, 399, 424, 425, 435, 435, 448, 451, 471, 474, 527, 549, 711, 733, 739, 746, 782, 788, 795, 820, 838, 844, 856, 866, 871, 900, 903, 933, 974, 1008], "permittivity_that_each_adds": [0.07, 0.0, 0.0, 0.1, 0.33, 0.05, 0.0, 0.16, 0.15, 0.04, 0.02, 0.0, 0.01, 0.16, 0.09, 0.01, 0.04, 0.01, 0.01, 0.22, 0.12, 0.29, 0.22, 0.1, 0.19, 0.07, 0.0, 0.09, 0.01, 0.03, 0.06, 0.14, 0.0, 0.02, 0.14, 0.05, 0.09, 0.0, 0.03, 0.03, 0.17, 0.0, 0.0, 0.01, 0.0, 0.0, 0.0, 0.0, 0.08, 0.05, 0.03, 0.08, 0.02, 0.08, 0.01, 0.03, 0.02, 0.26, 0.01, 0.13, 0.05, 0.14, 0.0, 0.02, 0.23, 0.28, 0.21, 0.29, 0.11, 0.03, 0.01, 0.02, 0.0, 0.0, 0.0], "other_optical_frequencies_cm-1": [], "highest_polar_longitudinal_frequency_cm-1": 1021}, "ground_state": {"method": "r²SCAN+U", "program": "dft", "energy_above_hull_meV_per_atom": 38, "magnetic_order": "ferromagnetic", "kind_of_order_is_decided_in_this_method": false}, "notes_on_the_results": {"notes": ["Of the 5.48 that the ions add to the mean permittivity, 0.33 comes from the vibration at 88 cm⁻¹ (kinetic energy 64% O, 20% Sn and 16% V). The lowest vibration that adds 0.1 or more is at 84 cm⁻¹ (62% O, 27% V and 11% Sn), and adds 0.10. The polar vibrations' mean frequency, weighted by what each adds and taken over inverse squares, is 199 cm⁻¹. That leaves out those under 84 cm⁻¹, which together add only 0.07.", "The lowest optical vibration's kinetic energy is 71% O, 19% Sn and 10% V, and the highest one's 77% O and 23% V.", "Where the gap without exact exchange is narrow or closed, as it is here, HSE06's electronic permittivity can be far off.", "For comparison, the crystal was relaxed again and calculated wholly in PBEsol, with a U of 2.4 eV on V. Its volume there is 1.1% larger. That gives a mean electronic permittivity of 5.50 and a static one of 11.6, with the lowest vibration at 53 cm⁻¹. That relaxation, and any run in PBEsol with phonons or Berry phases, count in this record's times, but not in its values.", "The remaining notes are on the crystal's structure and ground state.", "The magnetic order is undecided, since the lowest states are too close to rank with confidence."]}, "run_times": {"this_property": ["r²SCAN+U finite-difference Γ-point phonons with their ground state (26 atoms, 60 k-points, spin-polarised): 65 min on 16 vCPUs (AMD EPYC).", "r²SCAN+U single point with Berry-phase polarisation, 79 runs (26 atoms, 6×6×6 k-mesh, spin-polarised): 6.0 to 14 min each on 16 vCPUs (AMD EPYC), summing to 11 h.", "HSE06 single point (26 atoms, 24 k-points, spin-polarised): 17 min on 16 vCPUs (AMD EPYC).", "HSE06 DFPT permittivity and Born charges with their ground state (26 atoms, 24 k-points, spin-polarised): 1.8 h on 32 vCPUs (AMD EPYC).", "PBEsol+U single point, 2 runs (26 atoms, 24 k-points, spin-polarised): 35 to 36 s each on 4 vCPUs (AMD EPYC).", "PBEsol+U single point, 2 runs (26 atoms, spin-polarised): 32 s (128 k-points) and 33 s (108 k-points) on 16 vCPUs (AMD EPYC).", "PBEsol+U search for the lowest filling of the orbitals (26 atoms, 2×2×2 k-mesh, spin-polarised, light settings): 15 s on 4 vCPUs (AMD EPYC).", "PBEsol+U relaxation (26 atoms, 48 k-points, spin-polarised, 8 steps): 44 s on 16 vCPUs (AMD EPYC).", "PBEsol+U single point with band energies, 3 runs (26 atoms, 108 k-points, spin-polarised): from 40 s (bands at 17 k-points) to 94 s (bands at 107 k-points) on 16 vCPUs (AMD EPYC), summing to 3.0 min.", "PBEsol+U DFPT Γ-point phonons, permittivity and Born charges with their ground state (26 atoms, 108 k-points, 432-point k-mesh for the field's response in a reduced basis, spin-polarised): 57 min on 32 vCPUs (AMD EPYC).", "Together these used 292 vCPU-hours."]}}